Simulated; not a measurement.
{"formula": "BaPdAuIn", "space_group": "R3m", "property": "orbital make-up of the electronic states", "method": {"name": "r²SCAN, with Löwdin's projections of the states", "program": "our DFT code", "known_error": "In our tests on 61 crystals, our DFT code and VASP agreed within 0.05 eV on a centre and 1 point on a share nine times in ten, but another choice of orbitals often changes a share by 10 to 60% of itself, and typically moves a centre by 0.1 eV, or by 0.3 for an early metal's d and 0.7 for a metal's p."}, "notes": ["Our DFT code projects the states on free atoms' orbitals, made orthogonal by Löwdin's method, and our own script averages over energy, so counts and shares are approximate.", "A shell's centre is the mean energy of the middle 80% of its filled states, over all its element's atoms, and its marks are the means around their 10% and 90% points. Its count includes its share of the bonds, so a formally empty shell has one too.", "Energies are from the Fermi level, and states are counted down to −12 eV, or −17 for Ba 5p, In 5s and In 5p. A shell may have gaps between its marks, so its centre is a mean and needn't be a level. Weight in a distant band can pull a mark far out, and the centre too.", "Densities of states are of both spins, and are converged to about 5%, except beside narrow peaks and in dips. Those at the Fermi level are averaged over about 0.1 eV, so beside a steep edge they take in its tail.", "The rest of the states lies in shells that aren't named, such as most elements' outer s, or in no orbital, as between the atoms. Most metals' empty p shells aren't projected on, so their neighbours' counts and shares take in part of that weight.", "The empty d shell of Ba is projected on for the shares, and not for the counts.", "The d shell of Ba is wide enough to take in part of the neighbours' states, so its weight at the Fermi level can be too high.", "These states are calculated without spin–orbit coupling, which would split Au 5d, Ba 5p and In 5p."], "structure": {"cell": {"a": 4.726, "c": 16.697}, "sites": [["Ba", "3a", 0, 0, 0], ["Pd", "3a", 0, 0, 0.1947], ["Au", "3a", 0, 0, 0.7993], ["In", "3a", 0, 0, 0.5096]], "relaxed_in": "r²SCAN", "starting_structure": "a calculated one from the Alexandria database"}, "values": {"filled_shells": {"Ba 5p": {"electrons_per_atom": 6.0, "centre_eV": -14.0, "lower_mark_eV": -14.1, "upper_mark_eV": -13.8}, "Pd 4d": {"electrons_per_atom": 9.5, "centre_eV": -2.79, "lower_mark_eV": -4.4, "upper_mark_eV": -2.0}, "Au 5d": {"electrons_per_atom": 9.7, "centre_eV": -4.82, "lower_mark_eV": -5.5, "upper_mark_eV": -3.3}, "In 5s": {"electrons_per_atom": 1.4, "centre_eV": -5.89, "lower_mark_eV": -7.7, "upper_mark_eV": -1.5}, "In 5p": {"electrons_per_atom": 2.5, "centre_eV": -2.73, "lower_mark_eV": -6.0, "upper_mark_eV": -0.3}}, "states_at_the_fermi_level_per_eV_per_atom": 0.47, "mean_states_per_eV_per_atom_in_ranges_from_the_fermi_level": {"−1.5 to 0 eV": 0.39, "−0.3 to 0 eV": 0.38, "0 to 0.3 eV": 0.62, "0 to 1.5 eV": 0.57}, "shares_at_the_fermi_level_percent": {"In 5p": 44, "Ba 5d": 21, "Pd 4d": 10, "Au 5d": 4, "In 5s": 3, "the rest": 18}, "states_at_the_fermi_level_per_eV_per_atom_of_its_element": {"Ba 5d": 0.4, "Pd 4d": 0.2, "Au 5d": 0.074, "In 5s": 0.05, "In 5p": 0.83}}, "ground_state": {"method": "r²SCAN", "program": "our DFT code", "energy_above_hull_meV_per_atom": 64, "magnetic_order": "none"}, "notes_on_the_results": {"notes": ["Within 1.5 eV of the Fermi level the density of states, per eV and atom and averaged over about 0.1 eV, is highest (0.74) at +1.05 eV. Within 1.5 eV of the Fermi level it is lowest (0.34) at −0.30 eV."]}, "run_times": {"this_property": ["Our DFT code, r²SCAN single point with density of states, 2 runs (4 atoms, 9×9×9 k-mesh, 17×17×17 k-mesh for the density of states): 21 to 22 s each on 16 vCPUs (AMD EPYC).", "Of these, the runs added for the analysis of the shells (methods run: r²SCAN) used 5.9 vCPU-minutes.", "Of these, the runs added for the analysis of the Fermi level (methods run: r²SCAN) used 5.6 vCPU-minutes.", "A calculation may also rest on runs that weren't added for it."]}}